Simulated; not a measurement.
{"series": "Loss of OH from Si(OH)2Z2 as a radical, in the gas", "what_changes": "the ligand Z, which stays", "about": "These values are gathered from the members' own records, and the series may have further members that aren't given here. A pair of members is compared in the methods that have both. The methods disagree on it if two put it in opposite orders, each by more than any stated margin, and it's otherwise too close to tell if one is within that margin. Signs are counted likewise. A percentage is null where the mean size is within the margin. Agreement between methods doesn't show that they're right.", "quantities": [{"quantity": "the reaction's enthalpy at 298 K, in kJ/mol", "methods_and_checks": ["Single points, in Gaussian bases, on PBE0-D3(BJ) structures, with shared vibrational and spin–orbit terms. CCSD(T) is in a triple-zeta basis, with MP2's correction to quadruple zeta. A member may never have been made. The check that follows covers only the members that are marked as within it. On 36 measured main-group bond enthalpies (nearly all to H, halogens or alkyls, and none of them to Ga or In), ωB97M-V is off by a mean of 10 kJ/mol (3.1%), and passes the marks that were set beforehand."], "members": [{"member": "SiMe2(OH)2 (Z = Me)", "ωB97M-V": 565.3, "PBE0-D3(BJ)": 536.4, "r²SCAN-D4": 537.0, "ωB97M(2)": 564.4, "CCSD(T)": 561.9}, {"member": "SiF2(OH)2 (Z = F)", "ωB97M-V": 579.8, "PBE0-D3(BJ)": 553.6, "r²SCAN-D4": 552.9, "ωB97M(2)": 577.5, "CCSD(T)": 581.2}, {"member": "SiCl2(OH)2 (Z = Cl)", "ωB97M-V": 554.7, "PBE0-D3(BJ)": 528.1, "r²SCAN-D4": 527.6, "ωB97M(2)": 555.0, "CCSD(T)": 554.3}, {"member": "Si(NMe2)2(OH)2 (Z = NMe2, dimethylamido)", "ωB97M-V": 568.0, "PBE0-D3(BJ)": 537.5, "r²SCAN-D4": 535.0, "ωB97M(2)": 564.5, "CCSD(T)": 563.1}], "agreement": {"margin": 4.0, "all methods": {"on_each_member's_sign": {"agree": 4, "disagree": 0}, "on_each_pair's_order": {"agree": 5, "disagree": 0, "too_close_to_tell": 1}}, "PBE0-D3(BJ) against ωB97M-V": {"on_each_member's_sign": {"agree": 4, "disagree": 0}, "on_each_pair's_order": {"agree": 5, "disagree": 0, "too_close_to_tell": 1}, "mean_difference": -28.0, "mean_absolute_difference_as_percent_of_the_mean_size": 4.9, "mean_absolute_difference_in_changes_between_members_as_percent_of_their_mean_size": 19.5}, "r²SCAN-D4 against ωB97M-V": {"on_each_member's_sign": {"agree": 4, "disagree": 0}, "on_each_pair's_order": {"agree": 5, "disagree": 0, "too_close_to_tell": 1}, "mean_difference": -28.8, "mean_absolute_difference_as_percent_of_the_mean_size": 5.1, "mean_absolute_difference_in_changes_between_members_as_percent_of_their_mean_size": 25.0}, "ωB97M(2) against ωB97M-V": {"on_each_member's_sign": {"agree": 4, "disagree": 0}, "on_each_pair's_order": {"agree": 5, "disagree": 0, "too_close_to_tell": 1}, "mean_difference": -1.6, "mean_absolute_difference_as_percent_of_the_mean_size": 0.3, "mean_absolute_difference_in_changes_between_members_as_percent_of_their_mean_size": 16.4}, "CCSD(T) against ωB97M-V": {"on_each_member's_sign": {"agree": 4, "disagree": 0}, "on_each_pair's_order": {"agree": 5, "disagree": 0, "too_close_to_tell": 1}, "mean_difference": -1.82, "mean_absolute_difference_as_percent_of_the_mean_size": 0.4, "mean_absolute_difference_in_changes_between_members_as_percent_of_their_mean_size": 28.1}}}, {"quantity": "the length of the bond that breaks, in Å", "methods_and_checks": ["Relaxed in PBE0-D3(BJ), in the DFT code. On 33 measured gas-phase bond lengths, PBE0-D3(BJ) is off by a mean of 0.009 Å (0.5%), and passes the marks that were set beforehand."], "members": [{"member": "SiMe2(OH)2 (Z = Me)", "PBE0-D3(BJ)": 1.653}, {"member": "SiF2(OH)2 (Z = F)", "PBE0-D3(BJ)": 1.616}, {"member": "SiCl2(OH)2 (Z = Cl)", "PBE0-D3(BJ)": 1.614}, {"member": "Si(NMe2)2(OH)2 (Z = NMe2, dimethylamido)", "PBE0-D3(BJ)": 1.651}]}]}